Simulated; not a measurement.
{"formula": "V2Co9Al", "space_group": "P4/mmm", "property": "relaxed structure and formation energy", "method": {"name": "r²SCAN", "program": "dft", "known_error": "On magnetic metals in our tests, it missed measured formation enthalpies by 0.08 eV per atom and volumes by 2% on average. Its competing phases and elements may have used any of our builds. Put on one zero, their energies agreed within 0.13 meV per atom in nine of ten, but about one magnetic run in fifty ended in another state."}, "notes": ["A learned potential took the relaxation's first steps, and DFT finished it. No distortion of lower symmetry was looked for, except any that an order of spins or orbitals brings, so the crystal may be unstable against one.", "The hull is built from a list of measured and predicted phases of these elements, in the same method. Most of those were relaxed by a learned potential and then loosely by DFT, which in a few left the potential's cell as it was.", "In our tests the cohesive energies of 22 transition metals missed by 0.4 eV per atom on average, and a compound carries its elements' errors in proportion.", "The states at the Fermi level are averaged over about 0.1 eV.", "A label such as Co1 counts that element's sites, in the structure's order.", "The formation energy is relative to bcc V, ferromagnetic fcc Co (lower in r²SCAN than its usual form) and fcc Al.", "Our list of phases has no other structure of this formula, so none was compared.", "r²SCAN puts the magnetic metals Cr, Fe and Co too low in energy beside many of their compounds, so one that has been made can seem unstable, most of all where that element is among its competing phases. In our tests, the formation energies of CoSb, Co₂P, Zr₂Co, HfCo₂, FeGe, FeSi and Cr₃Si lay about 0.1 to 0.2 eV per atom above measured ones, but those of Pt's alloys with Cr or Fe (CrPt₃, FePt, FePt₃ and Fe₃Pt) lay about as far below.", "r²SCAN can give a metal moments that are too large, or that the real one lacks, and can choose the wrong order."], "structure": {"cell": {"a": 3.557, "c": 10.443}, "sites": [["V", "2g", 0, 0, 0.3313], ["Co", "1c", 0.5, 0.5, 0], ["Co", "2e", 0, 0.5, 0.5], ["Co", "2h", 0.5, 0.5, 0.3338], ["Co", "4i", 0, 0.5, 0.1699], ["Al", "1a", 0, 0, 0]], "relaxed_in": "r²SCAN", "before_relaxation": {"source": "a calculated one from the Alexandria database", "space_group": "P4/mmm", "cell": {"a": 3.556, "c": 10.592}, "sites": [["V", "2g", 0, 0, 0.3306], ["Co", "1c", 0.5, 0.5, 0], ["Co", "2e", 0, 0.5, 0.5], ["Co", "2h", 0.5, 0.5, 0.3348], ["Co", "4i", 0, 0.5, 0.1692], ["Al", "1a", 0, 0, 0]]}}, "values": {"formation_energy_eV_per_atom": -0.07, "energy_above_hull_meV_per_atom": 102, "cohesive_energy_eV_per_atom": 4.69, "band_gap_eV": 0.0, "states_at_fermi_level_per_eV_per_atom": 0.86, "unenhanced_sommerfeld_coefficient_mJ_per_K2_per_mol_of_atoms": 2.04, "density_g_per_cm3": 8.29, "volume_Å3_per_atom": 11.01, "magnetic_order": "ferrimagnetic", "kind_of_order_is_decided_in_this_method": true, "net_moment_μB_per_formula_unit": 7.97, "dimensions_of_bonding": 3, "is_polar": false, "nearest_neighbours_Å": {"V–Co": 2.45, "Co–Co": 2.47, "Co–Al": 2.51}, "neighbours": {"V": "12 Co (4 at 2.45, 4 at 2.50 and 4 at 2.52 Å) [cuboctahedron]", "Co1": "8 Co at 2.51 Å and 4 Al at 2.52 Å [cuboctahedron]", "Co2": "8 Co (4 at 2.48 and 4 at 2.52 Å) and 4 V at 2.50 Å [cuboctahedron]", "Co3": "8 Co (4 at 2.47 and 4 at 2.48 Å) and 4 V at 2.52 Å [cuboctahedron]", "Co4": "2 V at 2.45 Å, 8 Co (2 at 2.47, 2 at 2.51 and 4 at 2.52 Å) and 2 Al at 2.51 Å [cuboctahedron]", "Al": "12 Co (8 at 2.51 and 4 at 2.52 Å) [cuboctahedron]"}, "shortest_distances_of_other_pairs_Å": {"V–Al": 3.46, "V–V": 3.52, "Al–Al": 3.56}, "lowest_mixture_of_other_formulas": [{"formula": "Co", "share_of_atoms": 0.5}, {"formula": "Co2VAl", "space_group": "Fm-3m", "share_of_atoms": 0.333, "formation_energy_eV_per_atom": -0.439, "structure_is_from": "the Materials Project"}, {"formula": "VCo", "space_group": "Pm-3m", "share_of_atoms": 0.167, "formation_energy_eV_per_atom": -0.155, "structure_is_from": "the Materials Project"}], "energy_above_that_mixture_meV_per_atom": 102}, "run_times": {"relaxation_and_ground_state": ["The learned potential PET-OMat, first guess at the structure, which DFT may not use (12 atoms): 10 s on 4 vCPUs (AMD EPYC).", "r²SCAN single point, 2 runs (12 atoms, spin-polarised): 25 s (100 k-points) and 2.3 min (324 k-points, light settings) on 4 vCPUs.", "r²SCAN relaxation, 3 runs (12 atoms, spin-polarised): from 12 s to 37 s (both of those: 288 k-points, 7 steps) on 16 vCPUs (AMD EPYC), summing to 68 s.", "r²SCAN single point, 84 runs (12 atoms, light settings): from 7 s (324 k-points) to 6.6 min (324 k-points, spin-polarised) on 4 vCPUs, summing to 2.5 h.", "r²SCAN single point, 3 runs (spin-polarised): from 14 s to 32 s (both of those: 12 atoms, 726 k-points) on 16 vCPUs (AMD EPYC), summing to 65 s.", "r²SCAN single point with band energies (12 atoms, 726 k-points, bands at 164 k-points, spin-polarised): 25 s on 16 vCPUs (AMD EPYC).", "Together these used 11 vCPU-hours."]}}